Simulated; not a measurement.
{"formula": "Sr2PaS4", "space_group": "Pbam", "property": "refractive index and optical absorption", "method": {"name": "r²SCAN+rVV10 by independent particles, moved to HSE06's gap, without excitons, local fields, phonons or spin–orbit coupling", "program": "dft", "known_error": "We have no test on magnets, and in our tests on 54 other crystals with direct gaps over 1.2 eV, it missed the refractive index measured below the gap by 3% on average."}, "notes": ["Spin–orbit coupling, which is left out, splits a partly filled f shell, and may change the gap and this spectrum markedly.", "The onsets share the error of HSE06's gap. We have no test on such magnets, and in our tests on four magnetic dioxides of actinides HSE06 missed the measured gap by 0.3 eV on average.", "The remaining notes are on the crystal's structure and ground state.", "Few compounds of Pa have been made, so a missing competing phase is likelier than usual.", "A partly filled 5f shell has several states in r²SCAN, and a calculation can end in one that is up to 0.1 eV per atom above the lowest, with another gap and another ranking of the magnetic orders.", "r²SCAN puts the filled 5f levels of protactinium too high and the empty ones too low, so the real gap may be much wider than r²SCAN's.", "With spin–orbit coupling a gap in r²SCAN+rVV10 is usually too narrow, so it needn't be nearer the real one than the gap without.", "r²SCAN+rVV10 can choose the wrong magnetic order, or give one to a crystal that really has none."], "caution": "Some of these results are doubtful; see the notes after them.", "values": {"refractive_index_at_long_wavelengths": 2.18, "electronic_permittivity": 4.76, "refractive_index_at_589_nm": 2.3, "refractive_index_at_589_nm_by_polarisation": {"along a": 2.27, "along b": 2.31, "along c": 2.3}, "birefringence_at_long_wavelengths": 0.037, "birefringence_at_589_nm": 0.038, "abbe_number": null, "onset_of_direct_absorption_at_1_per_μm_eV": 2.25, "onset_above_band_gap_eV": 0.07, "onset_of_direct_absorption_at_10_per_μm_eV": 4.85, "direct_absorption_at_589_nm_per_μm": 0, "efficiency_of_an_ideal_solar_cell_0.5_μm_thick_by_direct_absorption_percent": 14.5}, "structure": {"cell": {"a": 7.357, "b": 12.117, "c": 4.23}, "sites": [["Sr", "4g", 0.0842, 0.3165, 0], ["Pa", "2b", 0, 0, 0.5], ["S", "4g", 0.2339, 0.0476, 0], ["S", "4h", 0.1347, 0.7938, 0.5]], "relaxed_in": "r²SCAN+rVV10", "starting_structure": "a calculated one from the Alexandria database"}, "ground_state": {"method": "r²SCAN+rVV10", "program": "dft", "energy_above_hull_meV_per_atom": 19, "magnetic_order": "antiferromagnetic", "kind_of_order_is_decided_in_this_method": false}, "notes_on_the_results": {"notes": ["Every transition is moved up by 1.38 eV, which makes the least direct gap 2.17 eV, as in HSE06. That is also its band gap.", "The transition across r²SCAN+rVV10's least direct gap is forbidden or nearly so: its Kane energy 2|p|²/m is under 0.01 eV. No transition at that point up to 3.0 eV higher has a mean Kane energy of 1 eV.", "Some polarisation reaches 1 per μm at 2.23 eV, and at 2.87 eV all of them do, a spread of 0.64 eV. By axis, it is first reached at 2.26 eV along a, 2.23 eV along b and 2.87 eV along c. In between, the strongest absorption falls back to 1.5 per μm, at 2.35 eV.", "Up to 9 eV, the mean ε₂, smoothed by 0.1 eV, has peaks of 0.43 at 2.6 eV and 6.9 at 6.2 eV.", "The mean index rises by 0.0423 from 656 to 486 nm, for an Abbe number of 30.7, which doesn't count, since the crystal absorbs at or near those wavelengths.", "Sunlight (AM1.5G) offers 11.1 mA/cm² above the band gap of 2.17 eV, of which a film 500 nm thick on a mirror, with no reflection at its front, absorbs 8.5. With only the radiative loss of a perfect absorber with that gap, a film's efficiency would be 14.5%. That is as uncertain as the absorption near the edge.", "The shift exceeds the gap that it corrects, so the strength of the absorption near the edge is uncertain. Where that absorption is strong, the index is uncertain too, even at long wavelengths. In a magnet one shift for all transitions is crude, and those within an ion's own shell, which colour many such crystals, are missing. With Pa, spin–orbit coupling could lower the edge by anything from almost nothing to about 1.2 eV, and no value from this spectrum is corrected for that. If p, d or f levels of Pa form a band edge, spin–orbit coupling mixes them, which can brighten a weak or forbidden transition, though not one that parity forbids, and can shrink the spread between polarisations. r²SCAN+rVV10 misplaces the f levels of Pa, so the transitions from or to them are unreliable.", "The remaining notes are on the crystal's structure and ground state.", "The ground state's moments on protactinium are the spins alone, without the orbital moments that spin–orbit coupling brings. The real moments on protactinium, and their order, may be quite different, or they may vanish.", "The magnetic order is undecided, since the lowest states are too close to rank with confidence.", "The gap depends on the order: in r²SCAN+rVV10 and on the same k-points, another state, with a net moment of 1.0 μB per formula unit, has a gap that is 0.18 eV narrower."]}, "run_times": {"this_property": ["HSE06 single point with band energies, 2 runs (28 atoms, 12 k-points, bands at 7 k-points, spin-polarised): 10 to 13 min each on 32 vCPUs (Intel Xeon).", "PBEsol+U single point, 2 runs (28 atoms, 4 k-points, spin-polarised): 33 s to 2.9 min each on 4 vCPUs (Intel Xeon).", "PBEsol+U search for the lowest filling of the orbitals (28 atoms, 4 k-points, spin-polarised, light settings): 3.6 min on 4 vCPUs (Intel Xeon).", "r²SCAN+rVV10 single point with independent-particle optics, 2 runs (28 atoms, 120 k-points, spin-polarised): 97 s (1 k-point for the optics, 131 empty bands) and 64 min (223 empty bands, k·p interpolation between the k-points) on 16 vCPUs (Intel Xeon).", "Together these used 30 vCPU-hours."]}}